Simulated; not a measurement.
{"formula": "YZrIr2Ga4", "space_group": "Amm2", "property": "electric field gradients and quadrupole couplings", "method": {"name": "r²SCAN", "program": "dft", "known_error": "These runs use's own PAW data, which differ from the ground state's."}, "notes": ["The gradients are for atoms at rest. Vzz is the tensor's principal value of largest size. A coupling is the size of eQVzz/h, for the isotope's tabulated quadrupole moment Q (Stone, IAEA, INDC(NDS)-0833, 2021). A site's number counts its element's sites in the structure's order.", "Spin–orbit coupling is left out, which can move the gradients at and beside Ir. In our tests it moved some heavy elements' by next to nothing, and Bi's in Bi₂Se₃ by over half."], "caution": "Some of these results are doubtful; see the notes after them.", "structure": {"cell": {"a": 6.552, "b": 4.273, "c": 9.914}, "sites": [["Y", "2a", 0, 0, 0], ["Zr", "2b", 0.5, 0, 0.1692], ["Ir", "2a", 0, 0, 0.2877], ["Ir", "2b", 0.5, 0, 0.8829], ["Ga", "4c", 0.2032, 0, 0.7155], ["Ga", "4c", 0.3059, 0, 0.4511]], "relaxed_in": "r²SCAN", "starting_structure": "a calculated one from the Open Quantum Materials Database"}, "values": {"sites": {"Y": {"Vzz_1e21_V_per_m2": -7.44, "asymmetry": 0.63}, "Zr": {"Vzz_1e21_V_per_m2": -8.09, "asymmetry": 0.6, "isotope": "91Zr", "quadrupole_coupling_size_MHz": 34.4, "highest_NQR_line_MHz": 9.73}, "Ir1": {"Vzz_1e21_V_per_m2": 11.8, "asymmetry": 0.04, "Vzz_axis": "along a", "isotope": "191Ir", "quadrupole_coupling_size_MHz": 232, "highest_NQR_line_MHz": 116}, "Ir2": {"Vzz_1e21_V_per_m2": 21.2, "asymmetry": 0.21, "Vzz_axis": "along a", "isotope": "191Ir", "quadrupole_coupling_size_MHz": 418, "highest_NQR_line_MHz": 210}, "Ga1": {"Vzz_1e21_V_per_m2": 4.34, "asymmetry": 0.27, "isotope": "69Ga", "quadrupole_coupling_size_MHz": 18.0, "highest_NQR_line_MHz": 9.09}, "Ga2": {"Vzz_1e21_V_per_m2": 5.27, "asymmetry": 0.03, "isotope": "69Ga", "quadrupole_coupling_size_MHz": 21.8, "highest_NQR_line_MHz": 10.9}}}, "ground_state": {"method": "r²SCAN", "program": "dft", "energy_above_hull_meV_per_atom": 51, "magnetic_order": "none"}, "notes_on_the_results": {"notes": ["By Löwdin's projections in the DFT code, Ir1's d orbitals hold 8.09 electrons, and dxy + dx²−y² − (dxz + dyz)/2 − dz² is +0.10, with z along the axis of Vzz; Ir2's d orbitals hold 8.08 electrons, and dxy + dx²−y² − (dxz + dyz)/2 − dz² is −0.02, with z along the axis of Vzz. These counts move charge from anions to cations, so they compare only between sites with like neighbours, and to about 0.03 electron. A positive imbalance makes Vzz more positive, but uneven p orbitals, which aren't counted, often outweigh it.", "The gradient at Ir1 and Ir2 is less sure than the known error says.", "At Y, Zr, Ga1 and Ga2, a coarser mesh of k-points may change the gradient by up to a quarter, or by 0.04 × 10²¹ V/m² where it is small."]}, "run_times": {"this_property": ["r²SCAN single point with electric field gradients (8 atoms, 3,000 k-points): 3.3 min on 4 vCPUs (Intel Xeon).", "r²SCAN single point with electric field gradients on a coarser k-mesh as a check (8 atoms, 1,350 k-points): 64 s on 4 vCPUs (Intel Xeon).", "r²SCAN single point (8 atoms, 600 k-points): 44 s on 4 vCPUs (AMD EPYC).", "Together these used 21 vCPU-minutes."]}}